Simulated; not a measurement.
{"formula": "BaSr2(AsO4)2", "space_group": "R-3m", "property": "Seebeck coefficient against doping and temperature", "of": {"carriers": "holes"}, "method": {"name": "Boltzmann equation at a constant relaxation time, on HSE06's bands with spin–orbit coupling, as our own script fitted them to its levels and r²SCAN's", "program": "The DFT code and BoltzTraP2 26.3.1", "known_error": "In our only tests with gaps over 1 eV in r²SCAN, on three oxides and TiCoSb, whose gaps reach 2.2 eV, it fell short of all 14 measured coefficients, typically by a third."}, "notes": ["BoltzTraP2 interpolated the bands from 89 k-points that symmetry leaves distinct, and misses further points near the edges by about 2 meV.", "Each mass is that of one parabolic band with as many holes and the same conductivity or Seebeck coefficient.", "The values without an axis are for grains of all orientations side by side.", "While one sign of carrier conducts, the coefficient depends on how the relaxation time changes with energy, and not on its length. The second set of values has scattering in proportion to the density of states, which in doped crystals missed measurements by more, nearly always falling short, and sometimes had the wrong sign.", "Doping only moves the Fermi level in the static crystal's bands, which is crude at 10²¹ per cm³. Phonon drag and polarons are left out, and whether the crystal can be so doped or so heated isn't calculated.", "The remaining notes are on the crystal's structure and ground state.", "The gap in r²SCAN is typically 20 to 30% too narrow, by our tests."], "caution": "Some of these results are doubtful; see the notes after them.", "structure": {"cell": {"a": 5.638, "c": 20.449}, "sites": [["Ba", "3a", 0, 0, 0], ["Sr", "6c", 0, 0, 0.2048], ["As", "6c", 0, 0, 0.4092], ["O", "6c", 0, 0, 0.3265], ["O", "18h", 0.1629, 0.8371, 0.5625]], "relaxed_in": "r²SCAN", "starting_structure": "a calculated one, made by putting other elements into a structure from the Materials Project or the Crystallography Open Database and relaxing it with the learned potential PET-OMat"}, "values": {"net_doping_per_cm3": [1e+18, 1e+19, 1e+20, 1e+21], "seebeck_coefficient_microvolt_per_K": {"300 K": [771, 573, 377, 197], "600 K": [853, 655, 457, 261], "900 K": [893, 695, 497, 299]}, "seebeck_coefficient_with_scattering_by_density_of_states_microvolt_per_K": {"300 K": [652, 454, 261, 98], "600 K": [790, 592, 394, 208], "900 K": [853, 655, 457, 263]}, "seebeck_coefficient_by_axis_microvolt_per_K": {"a": {"300 K": [796, 598, 401, 217], "600 K": [872, 674, 475, 278], "900 K": [912, 714, 515, 318]}, "c": {"300 K": [748, 550, 355, 177], "600 K": [830, 632, 433, 237], "900 K": [865, 666, 468, 270]}}, "conductivity_over_relaxation_time_1e18_per_ohm_m_s": {"300 K": [0.005, 0.05, 0.49, 4.2], "600 K": [0.003, 0.03, 0.3, 2.9], "900 K": [0.0023, 0.023, 0.23, 2.3]}, "conductivity_over_relaxation_time_by_axis_1e18_per_ohm_m_s": {"a": {"300 K": [0.0035, 0.035, 0.35, 3.2], "600 K": [0.0026, 0.025, 0.25, 2.5], "900 K": [0.0021, 0.021, 0.21, 2.1]}, "c": {"300 K": [0.0079, 0.078, 0.76, 6.2], "600 K": [0.004, 0.04, 0.4, 3.7], "900 K": [0.0027, 0.027, 0.27, 2.6]}}, "fermi_level_below_the_valence_band_top_eV": {"300 K": [-0.16, -0.1, -0.04, 0.03], "600 K": [-0.4, -0.28, -0.16, -0.04], "900 K": [-0.65, -0.47, -0.29, -0.11]}, "conductivity_mass_in_electron_masses": {"300 K": [5.7, 5.7, 5.8, 6.7], "600 K": [9.3, 9.3, 9.4, 9.9], "900 K": [12, 12, 12, 12]}, "seebeck_mass_in_electron_masses": {"300 K": [8.6, 8.6, 8.7, 9.4], "600 K": [8.1, 8.1, 8.1, 8.0], "900 K": [7.4, 7.4, 7.4, 7.3]}, "highest_power_factor_over_relaxation_time_1e10_W_per_m_K2_s": {"300 K": 16, "600 K": 19, "900 K": 20}, "doping_at_that_power_factor_per_cm3": {"300 K": 1e+21, "600 K": 1e+21, "900 K": 1e+21}, "seebeck_coefficient_at_that_power_factor_microvolt_per_K": {"300 K": 197, "600 K": 261, "900 K": 299}, "gap_of_these_bands_eV": 6.1}, "ground_state": {"method": "r²SCAN", "program": "dft", "energy_above_hull_meV_per_atom": 10, "magnetic_order": "none"}, "notes_on_the_results": {"notes": ["The holes are so heavy that they may hop rather than move in bands, which the calculation assumes.", "The bands are r²SCAN's, corrected by a fit to HSE06's own levels at 35 k-points. Near the edges the fit misses a point that is left out of it by about 6 meV, on average.", "The bands have a gap of 6.10 eV, against a gap of 4.97 eV in r²SCAN with spin–orbit coupling.", "Within 0.3 eV of their top, the valence bands have maxima at the zone-boundary point k = (0, 0, 1.5) (one valley, shared by 2 bands), at Γ (one valley, 0.05 eV lower), at the zone-boundary point k = (0.5, 0, 0.5) (one valley, 0.07 eV lower), at the zone-boundary point k = (0, 0, 1.5) (one valley, 0.07 eV lower) and further off at other points. Here k is in the reciprocal axes of the conventional cell. Valleys with a barrier of under 15 meV between them count as one.", "The highest power factor is sought among the dopings of 10¹⁷ to 10²¹ per cm³ that give the coefficient the carriers' own sign, and leave the Fermi level within 0.5 eV of the gap. At 300, 600 and 900 K it is still rising at one of those limits."]}, "run_times": {"this_property": ["r²SCAN+SOC single point with band energies, 5 runs (13 atoms, 4×4×4 k-mesh): from 7 s (bands at 4 k-points) to 25 s (bands at 75 k-points) on 16 vCPUs (AMD EPYC), summing to 64 s.", "Gaussian-process model of a hybrid's correction to the bands, 3 runs: 1 to 2 s each on 4 vCPUs (Intel Xeon), summing to 4 s.", "HSE06+SOC single point with band energies, 2 runs (13 atoms, 25 k-points, light settings): 73 s (bands at 12 k-points) and 1.9 min (bands at 18 k-points) on 16 vCPUs (AMD EPYC).", "BoltzTraP2, band interpolation and Boltzmann transport (13 atoms, 11 bands, 89 irreducible k-points): 6 s on 4 vCPUs (AMD EPYC).", "BoltzTraP2, band interpolation and search for valleys (13 atoms, 11 bands, 89 irreducible k-points): 4 s on 4 vCPUs (AMD EPYC).", "Together these used 68 vCPU-minutes."]}}